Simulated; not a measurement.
{"formula": "WPt5Cu2", "space_group": "I4/mmm", "property": "relaxed structure and formation energy", "method": {"name": "r²SCAN", "program": "our DFT code", "known_error": "On alloys and other crystals with few anions or none in our tests, it missed measured formation enthalpies by 0.05 eV per atom and volumes by 1.5% on average. Its competing phases and elements may have used any of our builds. Put on one zero, their energies agreed within 0.13 meV per atom in nine of ten, but about one magnetic run in fifty ended in another state."}, "notes": ["A learned potential took the relaxation's first steps, and DFT finished it. No distortion of lower symmetry was looked for, except any that an order of spins or orbitals brings, so the crystal may be unstable against one.", "The values with spin–orbit coupling rest on a further run, with no atom moved. All the others leave it out. In our tests on six compounds, our DFT code and VASP differed by 0.01 eV per atom on average in the coupling's effect on the formation energy.", "The hull is built from a list of measured and predicted phases of these elements, in the same method. Most of those were relaxed by a learned potential and then loosely by DFT, which in a few left the potential's cell as it was.", "In our tests the cohesive energies of 22 transition metals missed by 0.4 eV per atom on average, and a compound carries its elements' errors in proportion.", "The states at the Fermi level are averaged over about 0.1 eV.", "A label such as Pt1 counts that element's sites, in the structure's order.", "The formation energy is relative to bcc W, fcc Pt and fcc Cu.", "Our list of phases has no other structure of this formula, so none was compared."], "structure": {"cell": {"a": 3.938, "c": 14.844}, "sites": [["W", "2a", 0, 0, 0], ["Pt", "2b", 0, 0, 0.5], ["Pt", "8g", 0, 0.5, 0.1287], ["Cu", "4e", 0, 0, 0.2522]], "relaxed_in": "r²SCAN", "before_relaxation": {"source": "a calculated one from the Alexandria database", "space_group": "I4/mmm", "cell": {"a": 3.973, "c": 15.013}, "sites": [["W", "2a", 0, 0, 0], ["Pt", "2b", 0, 0, 0.5], ["Pt", "8g", 0, 0.5, 0.1282], ["Cu", "4e", 0, 0, 0.2521]]}}, "values": {"formation_energy_eV_per_atom": -0.203, "energy_above_hull_meV_per_atom": 54, "cohesive_energy_eV_per_atom": 5.72, "band_gap_eV": 0.0, "states_at_fermi_level_per_eV_per_atom": 0.93, "unenhanced_sommerfeld_coefficient_mJ_per_K2_per_mol_of_atoms": 2.2, "density_g_per_cm3": 18.56, "volume_Å3_per_atom": 14.39, "magnetic_order": "none", "list_of_orders": [{"order": "parallel spins (0.2 μB on W)", "energy_meV_per_magnetic_atom": -4.0}, {"order": "no moments", "energy_meV_per_magnetic_atom": 0}], "formation_energy_with_spin_orbit_eV_per_atom": -0.192, "band_gap_with_spin_orbit_eV": 0.0, "states_at_fermi_level_with_spin_orbit_per_eV_per_atom": 0.88, "dimensions_of_bonding": 3, "is_polar": false, "nearest_neighbours_Å": {"Pt–Cu": 2.65, "Pt–Pt": 2.74, "W–Pt": 2.74}, "neighbours": {"W": "12 Pt (8 at 2.74 and 4 at 2.78 Å) [cuboctahedron]", "Pt1": "8 Pt at 2.74 Å and 4 W at 2.78 Å [cuboctahedron]", "Pt2": "4 Cu (2 at 2.65 and 2 at 2.69 Å), 2 W at 2.74 Å and 6 Pt (2 at 2.74 and 4 at 2.78 Å) [cuboctahedron]", "Cu": "8 Pt (4 at 2.65 and 4 at 2.69 Å) and 4 Cu at 2.79 Å [cuboctahedron]"}, "shortest_distances_of_other_pairs_Å": {"W–Cu": 3.74, "W–W": 3.94}, "lowest_mixture_of_other_formulas": [{"formula": "WPt6Cu", "space_group": "P4/mmm", "share_of_atoms": 0.636, "formation_energy_eV_per_atom": -0.273, "structure_is_by_analogy": true}, {"formula": "PtCu3", "space_group": "Pm-3m", "share_of_atoms": 0.227, "formation_energy_eV_per_atom": -0.158, "structure_is_from": "the Materials Project"}, {"formula": "WPt2", "space_group": "Immm", "share_of_atoms": 0.136, "formation_energy_eV_per_atom": -0.348, "structure_is_from": "the Materials Project"}], "energy_above_that_mixture_meV_per_atom": 54}, "notes_on_the_results": {"notes": ["This is the lowest state found from ten collinear starts. The list's distances and energies, per W, are from rougher runs with fewer k-points, on the structure relaxed from parallel spins. The differences below zero are too small for those runs to tell, and the lowest had no final run."]}, "run_times": {"relaxation_and_ground_state": ["The learned potential PET-MAD, first guess at the structure, which DFT may not use (8 atoms): 12 s on 4 vCPUs (AMD EPYC).", "Our DFT code, r²SCAN single point, 16 runs: from 9 s (8 atoms, 400 k-points, light settings) to 35 s (16 atoms, 196 k-points, spin-polarised, light settings) on 4 vCPUs (AMD EPYC), summing to 4.9 min.", "Our DFT code, r²SCAN single point, 2 runs (16 atoms, spin-polarised, light settings): 14 s (200 k-points) and 22 s (288 k-points) on 16 vCPUs (AMD EPYC).", "Our DFT code, r²SCAN relaxation (8 atoms, 400 k-points, 5 steps): 18 s on 4 vCPUs (AMD EPYC).", "Our DFT code, r²SCAN single point with band energies (8 atoms, 400 k-points, bands at 172 k-points): 19 s on 4 vCPUs (AMD EPYC).", "Our DFT code, r²SCAN single point with density of states (8 atoms, 243 k-points, 1,944-point k-mesh for the density of states): 18 s on 4 vCPUs (AMD EPYC).", "Our DFT code, r²SCAN+SOC single point with density of states (8 atoms, 243 k-points, 1,944-point k-mesh for the density of states): 20 s on 16 vCPUs (AMD EPYC).", "Together these used 39 vCPU-minutes."]}}